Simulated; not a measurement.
{"formula": "KLiTeI6", "space_group": "P312", "property": "spin–orbit splittings at the band edges", "method": {"name": "r²SCAN with spin–orbit coupling", "program": "dft", "known_error": "In our tests on 11 semiconductors with no atom heavier than tellurium, r²SCAN's split-off energies were typically 5% under the measured ones (in Carrier and Wei, arXiv:cond-mat/0403409), while its gaps are usually too narrow, and its spin splittings have had only one test against measurement (Sakano et al., arXiv:1205.3005)."}, "notes": ["The bands, and so the gap, were made self-consistent with spin–orbit coupling, with no atom moved.", "Coordinates of k are in the reciprocal axes of the conventional cell.", "The remaining notes are on the crystal's structure and ground state.", "The gap of a halide in r²SCAN+rVV10 is typically 25 to 35% too narrow, by our tests.", "With spin–orbit coupling a gap in r²SCAN+rVV10 is usually too narrow, so it needn't be nearer the real one than the gap without."], "structure": {"cell": {"a": 7.582, "c": 7.431}, "sites": [["K", "1a", 0, 0, 0], ["Li", "1d", "1/3", "2/3", 0.5], ["Te", "1f", "2/3", "1/3", 0.5], ["I", "6l", 0.0018, 0.3693, 0.7301]], "relaxed_in": "r²SCAN+rVV10", "starting_structure": "a calculated one from the Alexandria database"}, "values": {"r²SCAN_gap_without_the_coupling_eV": 2.06, "r²SCAN_gap_with_the_coupling_eV": 1.66, "valence_top_at": "near k = (0.25, 0.25, 0.08)", "conduction_bottom_at": "near k = (0.33, 0.33, 0.23)", "valence_spin_splitting_meV": 110, "conduction_spin_splitting_meV": 270}, "ground_state": {"method": "r²SCAN+rVV10", "program": "dft", "energy_above_hull_meV_per_atom": 55, "magnetic_order": "none"}, "notes_on_the_results": {"notes": ["Without the coupling, neither edge is a threefold level that lies clear of the other bands, so no split-off energy is given.", "Spins at the valence edge: the band's two branches lie 113 meV apart. The edge is a valley away from the k-points at which time reversal makes them meet, so it has no linear coefficient. Of such points the band comes nearest to the edge at A, 39 meV lower, near which its branches part by 2αk, with α of 0.12 eV Å along [0 0 1] and next to nothing across it.", "Spins at the conduction edge: the band's two branches lie 272 meV apart, with their spins along [0 0 1]. The edge is a valley away from the k-points at which time reversal makes them meet, so it has no linear coefficient. Of such points the band comes nearest to the edge at A, 60 meV higher, near which its branches part by 2αk, with α of 0.62 eV Å along [0 0 1] and 0.34 across it."]}, "run_times": {"this_property": ["r²SCAN single point, 2 runs (9 atoms): 10 s (3×3×3 k-mesh) and 24 s (5×5×5 k-mesh) on 4 vCPUs (Intel Xeon).", "r²SCAN single point with band energies, 3 runs (9 atoms, 3×3×3 k-mesh): from 27 s (bands at 25 k-points) to 35 s (bands at 40 k-points) on 4 vCPUs (Intel Xeon), summing to 92 s.", "r²SCAN+SOC single point with band energies (9 atoms, 3×3×3 k-mesh, with a search for the band edges over many further k-points): 89 s on 16 vCPUs (Intel Xeon).", "Together these used 32 vCPU-minutes."]}}